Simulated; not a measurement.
{"formula": "LaMgZn17", "space_group": "R3m", "property": "Bader charges", "method": {"name": "r²SCAN, with Bader's analysis of the density", "program": "our DFT code", "known_error": "In our tests on over 100 crystals, our DFT code's and VASP's mean charges of an element differed by 0.01 e in the median, and by about 0.3 e at most, in perchlorates, where our DFT code's match a calculation with all the electrons."}, "notes": ["Sites are numbered by element in the order of the structure's list, and are given only where an element's atoms differ by 0.05 e or more.", "A Bader charge is not an oxidation state: in a salt it's usually smaller, and in an alloy it also counts how the atoms share the space.", "Our own script averages the atoms' charges, and gives any maximum of the density on a bond between two like atoms of a non-metal or metalloid to those atoms.", "Electrons between the atoms, as in an electride, count as an atom's unless the density has a maximum there."], "values": {"mean_charges_e": {"La": 1.34, "Mg": 1.57, "Zn": -0.17}, "charges_of_unlike_sites_e": {"Zn1": -0.05, "Zn2": -0.08, "Zn3": -0.2, "Zn4": -0.12, "Zn5": -0.26, "Zn6": -0.17}, "mean_basin_volumes_Å3": {"La": 21.6, "Mg": 7.7, "Zn": 16.0}}, "structure": {"cell": {"a": 8.912, "c": 13.109}, "sites": [["La", "3a", 0, 0, -0.0003], ["Mg", "3a", 0, 0, 0.2951], ["Zn", "3a", 0, 0, 0.5566], ["Zn", "3a", 0, 0, 0.7572], ["Zn", "9b", 0.1665, 0.8335, 0.1473], ["Zn", "9b", 0.1702, 0.8298, 0.4981], ["Zn", "9b", 0.1708, 0.8292, 0.8396], ["Zn", "18c", 0.0393, 0.3663, 0.3281]], "relaxed_in": "r²SCAN", "starting_structure": "a calculated one from the Alexandria database"}, "ground_state": {"method": "r²SCAN", "program": "our DFT code", "energy_above_hull_meV_per_atom": 58, "magnetic_order": "none"}, "run_times": {"this_property": ["Our DFT code, r²SCAN single point with Bader charges (19 atoms, 400 k-points): 67 s on 16 vCPUs (Intel Xeon)."]}}